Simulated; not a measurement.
{"material": "amorphous Si oxynitride with 14% N", "nominal_atomic_percent": {"N": 9.12, "O": 56.03, "Si": 34.85}, "how_its_cells_were_made": "The learned potential PET-MAD-S 1.6 cooled 6 melts of about 100 atoms (starting temperature 4000 to 4500 K) at 88 to 99 K/ps, with its pressure corrected to DFT's, to 45% of their starting temperature, and then to 300 K in a few ps. VASP, in r²SCAN+rVV10 without spin, then relaxed each glass's atoms and volume at 0 K. Springs kept the hot anions from pairing. So fast a quench leaves more disorder than a real glass has, and the composition may really crystallise or unmix.", "cell": "Number 2 of 6. One cell's values scatter about the glass's.", "atoms_in_the_cell": {"N": 8, "O": 56, "Si": 34}, "structure": {"method": "A learned potential's quench, last relaxed in r²SCAN+rVV10 by our DFT code.", "cubic_cell_side_angstrom": 11.073, "positions_angstrom": {"N": [[8.92, 5.04, 10.67], [10.48, 5.36, 4.47], [0.33, 7.64, 3.3], [8.18, 4.1, 2.21], [6.2, 2.49, 3.83], [7.36, 6.89, 0.98], [8.93, 7.59, 4.58], [2.31, 0.62, 5.28]], "O": [[0.72, 2.44, 5.13], [8.45, 5.51, 6.31], [1.88, 1.98, 2.84], [10.26, 2.52, 10.35], [4.11, 2.2, 1.69], [4.8, 10.29, 0.92], [11.06, 0.35, 3.48], [9.23, 8.63, 1.95], [4.48, 9.97, 5.87], [8.61, 3.6, 4.5], [7.33, 0.92, 5.78], [9.29, 8.24, 10.49], [7.33, 9.68, 0.57], [2.58, 7.46, 1.93], [6.49, 5.39, 7.89], [2.68, 5.72, 10.95], [6.4, 8.65, 4.67], [1.78, 2.1, 9.42], [1.58, 9.89, 2.12], [4.24, 6.38, 8.77], [4.2, 7.33, 5.47], [6.25, 0.68, 10.37], [1.65, 3.17, 0.57], [8.75, 1.48, 3.14], [2.64, 9.25, 10.85], [9.39, 6.09, 2.36], [5.84, 7.98, 7.2], [2.17, 0.67, 0.53], [9.83, 0.58, 5.58], [1.19, 5.36, 2.22], [0.27, 4.4, 9.46], [8.59, 10.12, 3.93], [10.94, 9.67, 6.96], [2.65, 2.72, 7.14], [8.04, 9.54, 6.43], [6.78, 3.33, 6.5], [0.5, 7.18, 0.34], [9.04, 0.3, 7.92], [0.22, 9.83, 10.93], [6.38, 11.03, 7.9], [8.77, 3.81, 8.3], [4.8, 7.82, 0.26], [5.3, 5.34, 10.91], [6.43, 0.9, 1.87], [4.22, 1.3, 8.77], [3.74, 3.85, 9.34], [2.47, 8.75, 4.28], [4.8, 1.53, 5.91], [10.56, 7.04, 6.73], [4.44, 0.39, 3.61], [0.54, 1.09, 7.41], [4.71, 9.81, 9.44], [1.91, 7.97, 6.75], [0.4, 8.05, 8.95], [2.01, 6.15, 4.75], [6.56, 7.33, 9.57]], "Si": [[5.77, 6.77, 8.27], [7.8, 2.79, 3.27], [9.62, 6.37, 5.63], [2.5, 2.03, 1.37], [9.74, 7.61, 3.06], [8.36, 5.41, 1.04], [6.28, 10.91, 0.67], [9.22, 4.72, 3.47], [1.58, 1.78, 6.37], [1.75, 6.38, 1.02], [3.99, 0.3, 5.18], [6.26, 2.13, 5.55], [7.97, 8.98, 4.91], [7.67, 4.46, 7.28], [5.24, 8.53, 5.8], [5.36, 0.2, 9.1], [5.21, 1.54, 2.74], [8.26, 8.36, 0.67], [1.2, 1.26, 4.07], [6.02, 6.81, 11.01], [0.75, 3.02, 10.25], [9.52, 0.37, 4.02], [3.94, 5.31, 9.99], [10.39, 0.12, 7.02], [4.24, 9.24, 10.88], [1.74, 8.5, 2.88], [0.8, 6.01, 3.69], [7.71, 11.02, 7.03], [1.62, 10.24, 0.55], [3.15, 2.51, 8.67], [9.69, 4.0, 9.69], [0.42, 8.21, 7.36], [10.91, 8.31, 10.44], [2.61, 7.53, 5.36]]}}, "density": {"method": "The volume that VASP's r²SCAN+rVV10 gave after the learned potential's quench.", "known_error": "It was 4% from the measured density (root mean square) in 45 oxide glasses and dense films.", "g_per_cm3": 2.4}, "thermal_conductivity": {"method": "Calculated by the harmonic theory of Allen and Feldman, in r²SCAN+rVV10 without spin, by our plane-wave PAW DFT code. That relaxed the cell's atoms again at its volume, to 0.003 eV/Å, and found its force constants by perturbation theory, at 500 eV and Γ. They were interpolated to 4×4×4 wavevectors, with the long-ranged forces of the Born charges. A mode's diffusivity sums its couplings to the others by the heat flux, and we gave that sum's delta function a Gaussian's standard deviation of 1.6 meV, which is four spacings of the lower half of the modes. The modes have Bose–Einstein statistics, and the structure is frozen at every temperature. Anharmonicity, the long free paths of sound waves, any electrons' heat and a film's interfaces are left out.", "known_error": "It usually reads low, and it failed its check on films. For about 55 bulk oxide glasses at room temperature, it gave a median 0.8 of the measured value, and 0.65 to 1.1 for eight in ten. About a quarter of those were measured as diffusivities, which we multiplied by our own heat capacities. For 19 oxide and nitride films the median was 0.8 too, but that range was 0.5 to 1.6, and it predicted the changes between one laboratory's films no better than assuming none. In–Zn and In–Ga–Zn oxides read 0.45 to 0.75, and no oxide of Hf or Zr could be checked. Other temperatures are nearly unchecked, and the cold values can be much lower still, as Si₃N₄'s was at 100 K.", "at_300_k_w_per_m_k": 0.987, "along_x_y_and_z_at_300_k_w_per_m_k": [1.16, 0.81, 0.989], "by_temperature_w_per_m_k": {"100 K": 0.448, "150 K": 0.652, "200 K": 0.799, "250 K": 0.906, "300 K": 0.987, "400 K": 1.1, "500 K": 1.17, "600 K": 1.22}}, "dielectric_response": {"method": "Perturbation theory in r²SCAN+rVV10 by our DFT code, on a shifted 2×2×2 mesh, with the ions' part from the harmonic modes at Γ. One soft mode can dominate that part in a cell.", "known_error": "These weren't themselves checked against measurements. In 356 oxide cells both constants were a median 2% above those of a method in VASP, whose static constant erred by about 25% against measured oxides. That one was 1.6 to 1.8 times too high for five of nine films with much La or Zr, and only 0.4 to 0.6 of the four highest measured constants, those of Nb₂O₅, SrTa₂O₆, LaLuO₃ and a bismuth borate.", "electronic_dielectric_constant": 2.39, "static_dielectric_constant": 4.35, "mean_born_charges_e": {"N": -1.94, "O": -1.65, "Si": 3.18}}, "run_times": ["r²SCAN+rVV10 relaxation, perturbation theory with a field and Allen–Feldman sums in our DFT code (98 atoms): 429 s on 16 vCPUs (AMD EPYC)."]}